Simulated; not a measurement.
{"formula": "ZnCo4O8", "space_group": "C2/m", "property": "lattice thermal conductivity", "of": {"temperature_K": 300}, "method": {"name": "the phonons' Boltzmann equation with three-phonon, four-phonon and isotope scattering but none by spins, and wave-like tunnelling between branches, on forces from r²SCAN+U", "program": "The DFT code, phono3py 4.13 and FourPhonon 1.3, with our own scripts for the force constants", "known_error": "In our test of r²SCAN near 300 K on 44 crystals that are bonded in three dimensions, it lay typically 13% above single crystals' measured values and 50% above polycrystals', and one in ten was off by a factor of 2. None of those was a metal or a magnet, or held hydrogen."}, "notes": ["The conductivity is a mean over directions, for the perfect lattice as it is at 0 K, whether or not that survives to this temperature.", "The force constants were fitted to the forces in 108 randomly displaced supercells, with Born charges found by perturbation theory with PBEsol+U, on the crystal as relaxed in that, with a U of 3.32 eV on Co.", "The strongest bonds set the cubic forces' share, which says little of a loosely held atom.", "The carriers' medians are weighted by the heat that each mode carries, and that of the free path needn't be the product of the other two. These medians follow whichever modes still carry the heat, so more scattering can raise them.", "The carriers' speed along a direction is only its part that way, and the figures that name no direction are of the mean.", "Branches are counted from the lowest at each wavevector.", "The phonons' mesh has 630 wavevectors, and a listed mode's share of the heat is that of all its equivalent wavevectors together. The modes nearest Γ also stand for the longer waves that the mesh misses, so their shares, and those of the lowest frequencies, depend on the mesh.", "Tunnelling between branches is in the conductivity, and is left out of the shares of the heat and of the medians.", "The crystal is taken as perfectly ordered, and any mixing of its elements on one kind of site, as in a solid solution, would usually lower the conductivity, and greatly if their masses differ widely.", "An element's sites are numbered in the order in which the structure lists them.", "The heat capacity and the diffusivity too are the vibrations' alone.", "Wavevectors q are in the reciprocal axes of the conventional cell.", "The remaining notes are on the crystal's structure and ground state.", "In our tests on oxides, the gap in r²SCAN with a U missed measured ones by 0.5 eV on average, and was about as often too wide as too narrow.", "r²SCAN+U can choose the wrong magnetic order, or give one to a crystal that really has none.", "With a U, an order of the d orbitals can distort a crystal far more than it really does."], "caution": "Some of these results are doubtful; see the notes after them.", "structure": {"cell": {"a": 9.703, "b": 5.598, "c": 5.787, "beta": 122.82}, "sites": [["Zn", "2a", 0, 0, 0], ["Co", "2c", 0, 0, 0.5], ["Co", "2d", 0, 0.5, 0.5], ["Co", "4f", 0.25, 0.25, 0.5], ["O", "4i", 0.2317, 0, 0.6914], ["O", "4i", 0.2634, 0, 0.2953], ["O", "8j", 0.0216, 0.2446, 0.2958]], "relaxed_in": "r²SCAN+U (U = 2.3 eV on Co)", "starting_structure": "a calculated one from the Alexandria database"}, "values": {"conductivity_W_per_m_K": 10, "conductivity_by_axis_W_per_m_K": {"a": 13, "b": 14, "c": 5.9}, "principal_conductivities_W_per_m_K": [2.5, 13, 14], "isotopically_pure_conductivity_W_per_m_K": 10, "conductivity_in_100_nm_grains_W_per_m_K": 8.2, "conductivity_by_axis_within_one_100_nm_grain_W_per_m_K": {"a": 11, "b": 12, "c": 4.6}, "frequency_below_which_heat_is_carried_in_100_nm_grains_cm-1": {"50%": 184, "90%": 371}, "percent_of_heat_by_the_lowest_three_branches_in_100_nm_grains": 28, "lattice_thermal_diffusivity_mm2_per_s": 3.5, "isochoric_heat_capacity_MJ_per_m3_K": 2.85, "heat_carriers": {"median_free_path_nm": 10, "median_speed_km_per_s": 4.0, "median_lifetime_ps": 2.7, "percent_of_heat_capacity_that_carries_half_the_heat": 4.1}, "heat_carriers_along_the_best_direction": {"median_speed_km_per_s": 3.4, "median_lifetime_ps": 2.6, "percent_of_heat_capacity_that_carries_half_the_heat": 3.0}, "heat_carriers_along_the_worst_direction": {"median_speed_km_per_s": 3.0, "median_lifetime_ps": 9.0, "percent_of_heat_capacity_that_carries_half_the_heat": 0.2}, "frequency_below_which_heat_is_carried_cm-1": {"50%": 165, "90%": 360}, "percent_of_heat_by_frequency_cm-1": {"0 to 50": 13, "50 to 100": 21, "100 to 150": 11, "150 to 200": 15, "200 to 250": 9, "250 to 300": 11, "300 to 350": 9, "350 to 400": 6, "400 to 450": 1, "450 to 500": 2, "over 500": 3}, "percent_of_heat_by_branch": {"1": 9, "2": 16, "3": 12, "4": 6, "5": 14, "6": 4, "7 to 39": 38}, "modes_that_carry_the_most_heat": [{"branch": 2, "at": "q = (1/5, 0, 0)", "equivalent_wavevectors": 2, "frequency_cm-1": 32, "speed_km_per_s": 4.3, "lifetime_ps": 78, "percent_of_heat": 2.9}, {"branch": 3, "at": "q = (0, 1/9, 0)", "equivalent_wavevectors": 2, "frequency_cm-1": 53, "speed_km_per_s": 7.6, "lifetime_ps": 28, "percent_of_heat": 2.5}, {"branch": 2, "at": "q = (0, 1/9, 0)", "equivalent_wavevectors": 2, "frequency_cm-1": 32, "speed_km_per_s": 4.7, "lifetime_ps": 53, "percent_of_heat": 1.8}, {"branch": 2, "at": "q = (1/5, 1/9, −1/7)", "equivalent_wavevectors": 4, "frequency_cm-1": 49, "speed_km_per_s": 4.4, "lifetime_ps": 24, "percent_of_heat": 1.5}, {"branch": 3, "at": "q = (1/5, 0, −1/7)", "equivalent_wavevectors": 2, "frequency_cm-1": 58, "speed_km_per_s": 6.9, "lifetime_ps": 15, "percent_of_heat": 1.5}, {"branch": 3, "at": "q = (0, 1/9, 1/7)", "equivalent_wavevectors": 4, "frequency_cm-1": 63, "speed_km_per_s": 6.2, "lifetime_ps": 8.8, "percent_of_heat": 1.1}, {"branch": 2, "at": "q = (0, 1/9, 1/7)", "equivalent_wavevectors": 4, "frequency_cm-1": 46, "speed_km_per_s": 3.8, "lifetime_ps": 23, "percent_of_heat": 1.1}, {"branch": 3, "at": "q = (1/5, 0, 0)", "equivalent_wavevectors": 2, "frequency_cm-1": 53, "speed_km_per_s": 7.0, "lifetime_ps": 11, "percent_of_heat": 1.1}], "heat_capacity_weighted_anharmonic_linewidth_percent_of_frequency": 1.6, "cubic_forces_at_classical_thermal_displacements_percent_of_harmonic": 14, "four_phonon_percent_of_heat_carrying_phonons_scattering": 14, "tunnelling_percent_of_conductivity": 6}, "ground_state": {"method": "r²SCAN+U", "program": "dft", "energy_above_hull_meV_per_atom": 152, "magnetic_order": "antiferromagnetic"}, "notes_on_the_results": {"notes": ["Those differ slightly, which adds to the error of any difference between the runs, and can by itself fail a check.", "The direction of the lowest principal value lies 1° from the normal to a and b.", "The forces are those of the antiferromagnetic state that was calculated, at 0 K. Its spins or orbitals then have less symmetry than the crystal, so the fit averages the force constants over their domains, and misses the harmonic forces by 1.7%. Heat that the spins carry is left out, and so is their scattering of phonons. That scattering would lower the lattice's part, above all where the spins are disordered. In our test at 300 K, MnF₂, MnO and MnTe, and NiO and Fe₂O₃ with a U, came out at 0.7 to 1.4 times their measured conductivities, but Cr₂O₃ at 3.4 times.", "The conductivity would be 17% higher without four-phonon scattering, and unchanged in the relaxation-time approximation.", "Our own correction for the longest sound waves, which phono3py's mesh samples poorly, gives 8% of the conductivity.", "The grains' walls are taken to scatter every phonon. The conductivity in grains includes 0.59 W/(m K) of tunnelling, which was calculated again with the walls' scattering added to the modes' widths. The values by axis within one grain include tunnelling.", "Tunnelling isn't calculated again for the mean values without four-phonon scattering and with one isotope of each element, but is held at 0.58 W/(m K).", "By the fitted force constants, the lowest optical mode at Γ is 86 cm⁻¹, moving the atoms mostly along a, with 81% of its kinetic energy on Zn and 14% on Co; and the lowest mode of the waves that double the cell, at q = (0, 0, 1/2), is 46 cm⁻¹, moving the atoms mostly along a, with 66% of its kinetic energy on Co (35% on Co3 and 16% on Co1) and 34% on O (16% on O3). A mode can be low because its atoms are heavy, so these shares needn't show which atom is held most loosely.", "The fitted force constants give no imaginary phonon.", "Its harmonic spectrum, by frozen waves, isn't settled, since shifts of the atoms by about 0.003 Å changed the energy or the moments by more than harmonic forces allow. So its stability isn't known, and the same may have spoilt the numbers here.", "The remaining notes are on the crystal's structure and ground state.", "The crystal's relaxation began in space group R-3m with 13 atoms in the primitive cell, and didn't keep that symmetry.", "Learned potentials relaxed some other structures of this formula and put them higher, and DFT didn't calculate them, so one may still be lower."]}, "run_times": {"this_property": ["Drawing of randomly displaced supercells: 2 s on 4 vCPUs (AMD EPYC).", "r²SCAN+U single point, 86 runs (spin-polarised): from 39 s (39 atoms, 12 k-points) to 8.6 min (65 atoms, 12 k-points) on 16 vCPUs, summing to 4.7 h.", "r²SCAN+U single point, 26 runs (spin-polarised): from 10 min (39 atoms, 12 k-points) to 90 min (65 atoms, 12 k-points) on 16 vCPUs (Intel Xeon), summing to 17 h.", "r²SCAN+U single point, with its SCF unconverged (65 atoms, 2×2×2 k-mesh, spin-polarised): 14 min on 16 vCPUs (Intel Xeon).", "PBEsol+U single point, 4 runs (13 atoms, spin-polarised): from 10 s (48 k-points, light settings) to 22 s (4×4×4 k-mesh) on 4 vCPUs (Intel Xeon), summing to 67 s.", "PBEsol+U single point, 2 runs (13 atoms, spin-polarised): 26 s (7×7×7 k-mesh) and 37 s (384 k-points) on 16 vCPUs (Intel Xeon).", "PBEsol+U search for the lowest filling of the orbitals, 2 runs (13 atoms, 3×3×3 k-mesh, spin-polarised, light settings): 12 s to 3.8 min each on 4 vCPUs (Intel Xeon).", "PBEsol+U relaxation (13 atoms, 150 k-points, spin-polarised, 7 steps): 54 s on 16 vCPUs (Intel Xeon).", "PBEsol+U single point with band energies, 3 runs (13 atoms, 7×7×7 k-mesh, spin-polarised): from 14 s (bands at 30 k-points) to 48 s (bands at 485 k-points) on 16 vCPUs, summing to 97 s.", "PBEsol+U DFPT permittivity and Born charges with their ground state (13 atoms, 210 k-points, further k-points of its own for the field's response, spin-polarised): 4.5 min on 16 vCPUs (Intel Xeon).", "phono3py and FourPhonon, phonon Boltzmann transport with three-phonon scattering and randomly sampled four-phonon processes, after a fit of force constants to given forces (13 atoms, 630 three-phonon q-points): 5.9 min on 16 vCPUs (Intel Xeon).", "Together these used 350 vCPU-hours."]}}